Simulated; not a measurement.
{"formula": "BiGa2S4", "space_group": "P4/nnc", "property": "point defect", "of": {"defect": "Bi vacancy"}, "method": {"name": "r²SCAN supercell at one k-point, searched from several starting structures in PBEsol, corrected for its size, and set against HSE06's band edges", "program": "VASP 6.6.1, with our DFT code for the band edges and the permittivity, and pydefect 0.10.1 for the correction"}, "notes": ["Charges from +3 to −3 were calculated, in a supercell of 56 atoms whose images lie 10.7 Å apart. There, at one mean-value k-point, away from Γ, VASP relaxed 18 defect structures with PBEsol, and then, with r²SCAN, the best at each charge that the defect held. A relaxation stops, often at its first step in the second functional, once it is predicted to gain under 4 meV more in the first or 8 meV in the second, and that gain is counted. One that runs out of steps may have up to 50 meV left. The size correction (after Kumagai and Oba) uses a static permittivity of 9.1 to 17.3 by axis.", "The band edges are HSE06's, by our DFT code, 3.3 eV apart. Aligned by the mean electrostatic potential, HSE06's valence-band top lies 0.26 eV below r²SCAN's, and its conduction-band bottom 0.16 eV above r²SCAN's, whose gap is 2.88 eV with the supercell's settings. These values leave out spin–orbit coupling, which narrows the ground state's gap by 0.84 eV. Unless it is said below, a deep level stays put while those edges move, so its depth changes by that edge's shift.", "Only the nearest neighbours are listed, so longer bonds may be left out.", "The remaining notes are on the crystal's structure and ground state.", "Without spin–orbit coupling, the gap in r²SCAN of a compound of Pb, Bi or Po can be far wider than the real one, as it is in PbTe and Bi₂Te₃.", "With spin–orbit coupling a gap in r²SCAN is usually too narrow, so it needn't be nearer the real one than the gap without."], "caution": "Some of these results are doubtful; see the notes after them.", "values": {"stable_charges": null, "transition_levels": null, "formation_energy_with_fermi_level_at_valence_band_top_eV": null, "formation_energy_with_fermi_level_in_mid_gap_eV": null}, "structure": {"origin_choice": 2, "cell": {"a": 7.594, "c": 12.113}, "sites": [["Bi", "4e", 0.25, 0.25, 0.1201], ["Ga", "4c", 0.25, 0.75, 0.75], ["Ga", "4d", 0.25, 0.75, 0], ["S", "16k", 0.0891, 0.5903, 0.6252]], "relaxed_in": "r²SCAN", "starting_structure": "a calculated one from the Materials Project"}, "ground_state": {"method": "r²SCAN", "program": "our DFT code", "energy_above_hull_meV_per_atom": 0, "magnetic_order": "none"}, "notes_on_the_results": {"notes": ["The defect's levels aren't settled, since at a charge of +3 and +1 the whole cell rearranged. Started from the same rearrangement, the perfect supercell gains nothing that matters in PBEsol, so the rearrangement is the defect's own, and reaches too far for this cell.", "The study goes on without counting those runs of the defect, so none of the numbers below is settled. That leaves no calculated state at a charge of +3 and +1, though one there may be stable. It may lie far lower, so any formation energy below may be far too high, and any charge beyond those that were calculated is a guess. As the Fermi level rises through the gap, the defect's charge goes from 0 to −1, then −2, then −3. (0/−1) lies 0.46 eV above the valence-band top and 2.84 eV below the conduction-band bottom: its hole traps itself on a bonded pair of Bi that were 3.16 Å apart. That comes from the closed shell's own orbital, counted from the band edge, which avoids the self-interaction that spreads such a carrier. This level moves with that edge, so HSE06's shift is no part of its depth. In our tests a carrier that spreads this far over its neighbours came out 0.2 to 0.3 eV too deep in a cell of the usual size. (−1/−2) lies 2.33 eV above the valence-band top and 0.97 eV below the conduction-band bottom. (−2/−3) lies 2.81 eV above the valence-band top and 0.48 eV below the conduction-band bottom.", "At a charge of −1, one Bi atom nearby moves 1.6 Å, to lie between two empty sites, and then has 8 S at 3.00 to 3.09 Å. At a charge of −2, with one unpaired electron and 86% of the atoms' spin on one Bi, its 4 nearest S (at first 2.85 Å away) move by under 0.05 Å on average, and its nearest Bi (at first 3.15 Å away) moves about 0.35 Å inwards. At a charge of −3, its 4 nearest S (at first 2.85 Å away) move about 0.05 Å outwards, and its nearest Bi (at first 3.15 Å away) moves by under 0.05 Å on average. At a charge of 0 the defect has the trapped hole. It is shared by two Bi that were already bonded, and hold 29% and 19% of its orbital. Their bond lengthens from 3.16 to 3.20 Å. The first Bi's 4 bonds to S, of 2.84 Å, shorten by 0.04 Å.", "Formation energy, not settled: 0.65 eV with the Fermi level in mid-gap (1.84 eV at the valence-band top and −2.46 eV at the conduction-band bottom), under the conditions of growth that favour the defect most, with a chemical potential, counted from the element at 0 K, of −0.72 eV for Bi, in equilibrium with solid Bi₂S₃ from the Materials Project and solid Ga₂S₃ from the Materials Project. Under the conditions that favour it least, it costs 0.72 eV more. Where the energy is below zero, the defect would form until it had moved the Fermi level.", "At a charge of −2 the defect can capture a hole from the valence-band top, which frees 2.33 eV. Its luminescence isn't settled, since its levels aren't, so these numbers are only for information. The atoms then move, by 17.8 amu^½ Å in mass-weighted distance, and give 1.31 eV to phonons, so the emission peaks at 1.02 eV. Of that relaxation, 0.19 eV is the correction for the cell's size, mostly for the ions' polarisation beyond it. The motion and its forces are only those within the cell. By the forces that set off that motion, the phonons' mean energy is 11 meV, and so the Huang–Rhys factor is 118. That makes the band 0.28 eV wide at half its height in the cold, and 0.62 eV at 300 K. The two states' parabolas cross 0.20 eV up, which is the classical barrier to capture without light. Any error in HSE06's gap passes into these energies.", "At a charge of +3 and +1 at least one starting structure didn't settle, or rearranged the whole cell, and is left out.", "These further numbers aren't settled. States at a charge of +3 and +1 aren't counted, since the whole cell rearranged. If they are counted, then by r²SCAN's own states, at +3, +1, 0, −1, −2 and −3, without the trapped one, (+3/−1) lies 0.74 eV above the valence-band top, and the uncounted state at a charge of +1 misses being stable by 0.40 eV."], "on_the_method": {"known_error": "This sort of defect wasn't checked systematically, but donors' levels deeper than 0.1 eV were 0.4 eV from measured ones on average, and anion vacancies' 0.6 eV; formation energies were 0.5 eV off for Schottky and Frenkel pairs, nearly all in halides, and a like calculation of neutral oxygen vacancies was 0.8 eV off."}}, "run_times": {"this_property": ["Our DFT code, r²SCAN single point (28 atoms, 18 k-points): 13 s on 4 vCPUs (Intel Xeon 6975P-C).", "Our DFT code, HSE06 single point with band energies (28 atoms, 18 k-points, bands at 4 k-points): 2.9 min on 32 vCPUs (AMD EPYC).", "Our DFT code, r²SCAN single point with band energies (28 atoms, 32 k-points, bands at 4 k-points): 20 s on 4 vCPUs (Intel Xeon 6975P-C).", "Our DFT code, r²SCAN DFPT Γ-point phonons, permittivity and Born charges with their ground state (28 atoms, 18 k-points, further k-points of its own for the field's response): 98 s on 16 vCPUs (AMD EPYC).", "pydefect, finite-size charge corrections, 48 runs: 1 to 6 s each on 4 vCPUs, summing to 2.7 min.", "Its runs, timed or not, include those on the perfect crystal, and any on an element, but not those behind its hull of competing phases."]}}